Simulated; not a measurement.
{"formula": "RbPd2O3", "space_group": "R-3m", "property": "lattice thermal conductivity", "of": {"temperature_K": 300}, "method": {"name": "the phonons' Boltzmann equation with three-phonon, four-phonon and isotope scattering, and wave-like tunnelling between branches, on forces from r²SCAN", "program": "The DFT code, phono3py 4.13 and FourPhonon 1.3, with our own scripts for the force constants", "known_error": "In our test of r²SCAN near 300 K on 44 crystals that are bonded in three dimensions, it lay typically 13% above single crystals' measured values and 50% above polycrystals', and one in ten was off by a factor of 2."}, "notes": ["The crystal is taken as perfectly ordered, and any mixing of its elements on one kind of site, as in a solid solution, would usually lower the conductivity, and greatly if their masses differ widely.", "The conductivity is a mean over directions, for the perfect lattice as it is at 0 K, whether or not that survives to this temperature.", "The force constants were fitted to the forces in 90 randomly displaced supercells, with Born charges found by perturbation theory with r²SCAN.", "The strongest bonds set the cubic forces' share, which says little of a loosely held atom.", "The carriers' medians are weighted by the heat that each mode carries, and that of the free path needn't be the product of the other two. These medians follow whichever modes still carry the heat, so more scattering can raise them.", "The carriers' speed along a direction is only its part that way, and the figures that name no direction are of the mean.", "Branches are counted from the lowest at each wavevector.", "The phonons' mesh has 729 wavevectors, and a listed mode's share of the heat is that of all its equivalent wavevectors together. The modes nearest Γ also stand for the longer waves that the mesh misses, so their shares, and those of the lowest frequencies, depend on the mesh.", "Tunnelling between branches is in the conductivity, and is left out of the shares of the heat and of the medians.", "An element's sites are numbered in the order in which the structure lists them.", "Wavevectors q are in the reciprocal axes of the conventional cell."], "caution": "The crystal's structure or ground state is in some doubt; see the notes after the results.", "values": {"conductivity_W_per_m_K": 6.5, "conductivity_by_axis_W_per_m_K": {"a": 8.6, "b": 8.6, "c": 2.3}, "isotopically_pure_conductivity_W_per_m_K": 6.8, "conductivity_in_100_nm_grains_W_per_m_K": 4.9, "conductivity_by_axis_within_one_100_nm_grain_W_per_m_K": {"a": 6.6, "b": 6.6, "c": 1.5}, "frequency_below_which_heat_is_carried_in_100_nm_grains_cm-1": {"50%": 132, "90%": 278}, "percent_of_heat_by_the_lowest_three_branches_in_100_nm_grains": 29, "lattice_thermal_diffusivity_mm2_per_s": 3.4, "isochoric_heat_capacity_MJ_per_m3_K": 1.89, "heat_carriers": {"median_free_path_nm": 18, "median_speed_km_per_s": 2.4, "median_lifetime_ps": 8.0, "percent_of_heat_capacity_that_carries_half_the_heat": 4.3}, "heat_carriers_along_the_best_direction": {"median_speed_km_per_s": 1.9, "median_lifetime_ps": 7.7, "percent_of_heat_capacity_that_carries_half_the_heat": 3.1}, "heat_carriers_along_the_worst_direction": {"median_speed_km_per_s": 1.7, "median_lifetime_ps": 16, "percent_of_heat_capacity_that_carries_half_the_heat": 0.33}, "frequency_below_which_heat_is_carried_cm-1": {"50%": 95, "90%": 267}, "percent_of_heat_by_frequency_cm-1": {"0 to 50": 32, "50 to 100": 20, "100 to 150": 19, "150 to 200": 9, "200 to 250": 6, "250 to 300": 9, "over 300": 5}, "percent_of_heat_by_branch": {"1": 11, "2": 16, "3": 13, "4": 5, "5": 5, "6": 1, "7 to 36": 48}, "modes_that_carry_the_most_heat": [{"branch": 2, "at": "q = (1/9, 0, 0)", "equivalent_wavevectors": 6, "frequency_cm-1": 19, "speed_km_per_s": 2.7, "lifetime_ps": 150, "percent_of_heat": 5.3}, {"branch": 3, "at": "q = (1/9, 0, 0)", "equivalent_wavevectors": 6, "frequency_cm-1": 34, "speed_km_per_s": 4.6, "lifetime_ps": 33, "percent_of_heat": 3.4}, {"branch": 1, "at": "q = (1/9, 0, 1/3)", "equivalent_wavevectors": 6, "frequency_cm-1": 21, "speed_km_per_s": 2.5, "lifetime_ps": 82, "percent_of_heat": 2.0}, {"branch": 3, "at": "q = (0, 1/9, 1/3)", "equivalent_wavevectors": 6, "frequency_cm-1": 38, "speed_km_per_s": 4.2, "lifetime_ps": 22, "percent_of_heat": 1.5}, {"branch": 1, "at": "q = (0, 1/9, 1/3)", "equivalent_wavevectors": 6, "frequency_cm-1": 23, "speed_km_per_s": 2.6, "lifetime_ps": 42, "percent_of_heat": 1.2}, {"branch": 2, "at": "q = (1/9, 0, 1/3)", "equivalent_wavevectors": 6, "frequency_cm-1": 24, "speed_km_per_s": 2.9, "lifetime_ps": 36, "percent_of_heat": 1.2}, {"branch": 3, "at": "q = (0, 0, 1/3)", "equivalent_wavevectors": 2, "frequency_cm-1": 25, "speed_km_per_s": 4.2, "lifetime_ps": 46, "percent_of_heat": 1.2}, {"branch": 3, "at": "q = (1/9, 0, 1/3)", "equivalent_wavevectors": 6, "frequency_cm-1": 39, "speed_km_per_s": 4.2, "lifetime_ps": 15, "percent_of_heat": 1.1}], "heat_capacity_weighted_anharmonic_linewidth_percent_of_frequency": 1.1, "cubic_forces_at_classical_thermal_displacements_percent_of_harmonic": 16, "four_phonon_percent_of_heat_carrying_phonons_scattering": 9, "tunnelling_percent_of_conductivity": 4}, "structure": {"cell": {"a": 6.157, "c": 19.263}, "sites": [["Rb", "6c", 0, 0, 0.1703], ["Pd", "3a", 0, 0, 0], ["Pd", "9e", 0.5, 0, 0], ["O", "18h", 0.1666, 0.8334, 0.7181]], "relaxed_in": "r²SCAN", "starting_structure": "a calculated one, made by putting other elements into a structure from the Materials Project or the Crystallography Open Database and relaxing it with the learned potential PET-OMat"}, "ground_state": {"method": "r²SCAN", "program": "dft", "energy_above_hull_meV_per_atom": 0, "magnetic_order": "none"}, "notes_on_the_results": {"notes": ["The conductivity would be 10% higher without four-phonon scattering, and 1% lower in the relaxation-time approximation.", "Our own correction for the longest sound waves, which phono3py's mesh samples poorly, gives 8% of the conductivity.", "The grains' walls are taken to scatter every phonon. The conductivity in grains includes 0.25 W/(m K) of tunnelling, which was calculated again with the walls' scattering added to the modes' widths. The values by axis within one grain include tunnelling.", "Tunnelling isn't calculated again for the mean values without four-phonon scattering and with one isotope of each element, but is held at 0.26 W/(m K).", "By the fitted force constants, the lowest optical mode at Γ is 70 cm⁻¹, moving the atoms mostly perpendicular to c, with 75% of its kinetic energy on Rb and 22% on Pd (18% on Pd2); and the lowest mode of the waves that double the cell, at q = (0, 0, 3/2), is 33 cm⁻¹, moving the atoms mostly perpendicular to c, with 82% of its kinetic energy on Pd (62% on Pd2 and 20% on Pd1) and 17% on O. Under 40 cm⁻¹ the fit can be off by tens of cm⁻¹, and can hide a weak instability. A mode can be low because its atoms are heavy, so these shares needn't show which atom is held most loosely.", "A separate calculation of its harmonic spectrum, by frozen waves, found no imaginary mode at its own wavevectors.", "The remaining notes are on the crystal's structure and ground state.", "In our tests on compounds of Rh, Ir, Pd, Pt or Au with oxygen or a halogen, so narrow a gap in r²SCAN was typically 45 to 65% narrower than HSE06's, which may itself be too wide."]}, "run_times": {"this_property": ["Drawing of randomly displaced supercells: 1 s on 4 vCPUs (AMD EPYC).", "r²SCAN single point, 80 runs: from 8 s (48 atoms, 9 k-points) to 66 s (60 atoms, 18 k-points) on 16 vCPUs, summing to 32 min.", "r²SCAN single point, 14 runs (36 atoms): from 43 s to 2.3 min (both of those: 12 k-points) on 4 vCPUs (Intel Xeon), summing to 20 min.", "r²SCAN DFPT permittivity and Born charges with their ground state (12 atoms, 100 k-points, further k-points of its own for the field's response): 41 s on 16 vCPUs (Intel Xeon).", "phono3py and FourPhonon, phonon Boltzmann transport with three-phonon scattering and randomly sampled four-phonon processes, after a fit of force constants to given forces (12 atoms, 729 three-phonon q-points): 5.4 min on 16 vCPUs (AMD EPYC).", "Together these used 11 vCPU-hours."]}}